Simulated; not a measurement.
{"formula": "LaAu2In4", "space_group": "Pnma", "property": "orbital make-up of the electronic states", "method": {"name": "r²SCAN, with Löwdin's projections of the states", "program": "our DFT code", "known_error": "In our tests on 61 crystals, our DFT code and VASP agreed within 0.05 eV on a centre and 1 point on a share nine times in ten, but another choice of orbitals often changes a share by 10 to 60% of itself, and typically moves a centre by 0.1 eV, or by 0.3 for an early metal's d and 0.7 for a metal's p."}, "notes": ["Our DFT code projects the states on free atoms' orbitals, made orthogonal by Löwdin's method, and our own script averages over energy, so counts and shares are approximate.", "A shell's centre is the mean energy of the middle 80% of its filled states, over all its element's atoms, and its marks are the means around their 10% and 90% points. Its count includes its share of the bonds, so a formally empty shell has one too.", "Energies are from the Fermi level, and states are counted down to −12 eV, or −17 for La 5d, In 5s and In 5p. A shell may have gaps between its marks, so its centre is a mean and needn't be a level. Weight in a distant band can pull a mark far out, and the centre too.", "Densities of states are of both spins, and are converged to about 5%, except beside narrow peaks and in dips. Those at the Fermi level are averaged over about 0.1 eV, so beside a steep edge they take in its tail.", "The rest of the states lies in shells that aren't named, such as most elements' outer s, or in no orbital, as between the atoms. Most metals' empty p shells aren't projected on, so their neighbours' counts and shares take in part of that weight.", "The d shell of La is wide enough to take in part of the neighbours' states, so its weight in the filled states and at the Fermi level can be too high.", "The f shell of La is empty in the free atom, so its count is mixed in from other states, and its weight in the filled states and at the Fermi level depends much on the projection.", "These states are calculated without spin–orbit coupling, which would split Au 5d and In 5p."], "structure": {"cell": {"a": 18.626, "b": 4.715, "c": 7.481}, "sites": [["La", "4c", 0.1415, 0.25, 0.0233], ["Au", "4c", 0.2162, 0.25, 0.5334], ["Au", "4c", 0.4634, 0.25, 0.7434], ["In", "4c", 0.0659, 0.25, 0.4815], ["In", "4c", 0.3106, 0.25, 0.2337], ["In", "4c", 0.316, 0.25, 0.8258], ["In", "4c", 0.4648, 0.25, 0.3564]], "relaxed_in": "r²SCAN", "starting_structure": "a measured one from the Crystallography Open Database"}, "values": {"filled_shells": {"La 5d": {"electrons_per_atom": 2.3, "centre_eV": -2.61, "lower_mark_eV": -6.8, "upper_mark_eV": -0.4}, "La 4f": {"electrons_per_atom": 0.2, "centre_eV": -1.49, "lower_mark_eV": -4.8, "upper_mark_eV": -0.2}, "Au 5d": {"electrons_per_atom": 9.5, "centre_eV": -5.23, "lower_mark_eV": -6.1, "upper_mark_eV": -4.1}, "In 5s": {"electrons_per_atom": 1.2, "centre_eV": -5.7, "lower_mark_eV": -8.6, "upper_mark_eV": -1.7}, "In 5p": {"electrons_per_atom": 2.1, "centre_eV": -3.29, "lower_mark_eV": -7.4, "upper_mark_eV": -0.6}}, "states_at_the_fermi_level_per_eV_per_atom": 0.3, "mean_states_per_eV_per_atom_in_ranges_from_the_fermi_level": {"−1.5 to 0 eV": 0.42, "−0.3 to 0 eV": 0.33, "0 to 0.3 eV": 0.27, "0 to 1.5 eV": 0.5}, "shares_at_the_fermi_level_percent": {"In 5p": 44, "La 5d": 25, "In 5s": 12, "Au 5d": 6, "La 4f": 5, "the rest": 8}, "states_at_the_fermi_level_per_eV_per_atom_of_its_element": {"La 5d": 0.53, "La 4f": 0.1, "Au 5d": 0.061, "In 5s": 0.065, "In 5p": 0.23}}, "ground_state": {"method": "r²SCAN", "program": "our DFT code", "energy_above_hull_meV_per_atom": 0, "magnetic_order": "none"}, "notes_on_the_results": {"notes": ["Within 1.5 eV of the Fermi level the density of states, per eV and atom and averaged over about 0.1 eV, is highest (1.17) at the upper end of that range. Within 1.5 eV of the Fermi level it is lowest (0.21) at +0.45 eV."]}, "run_times": {"this_property": ["Our DFT code, r²SCAN single point with density of states (28 atoms, 120 k-points, 504-point k-mesh for the density of states): 3.0 min on 16 vCPUs (AMD EPYC)."]}}